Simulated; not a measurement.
{"formula": "Ag2MgGeS4", "space_group": "I-4", "property": "point defect", "of": {"defect": "Al on Mg's site"}, "method": {"name": "r²SCAN supercell at one k-point, searched from several starting structures in PBEsol, corrected for its size, and set against HSE06's band edges", "program": "VASP 6.6.1, with our DFT code for the band edges and the permittivity, and pydefect 0.10.1 for the correction", "known_error": "Twenty donors' levels were 0.15 eV from measured ones on average, but the seven deeper than 0.1 eV were 0.4 off and the worst 1.4; formation energies were 0.5 eV off for Schottky and Frenkel pairs, nearly all in halides, and a like calculation of neutral oxygen vacancies was 0.8 eV off."}, "notes": ["Charges from +1 to −3 were calculated, in a supercell of 48 atoms whose images lie 10.6 Å apart. There, at one mean-value k-point, away from Γ, VASP relaxed 18 defect structures with PBEsol, and then, with r²SCAN, the best at each charge that the defect held. A relaxation stops, often at its first step in the second functional, once it is predicted to gain under 4 meV more in the first or 8 meV in the second, and that gain is counted. One that runs out of steps may have up to 50 meV left. The size correction (after Kumagai and Oba) uses a static permittivity of 7.9 to 8.3 by axis.", "The remaining notes are on the crystal's structure and ground state.", "r²SCAN puts Cu's and Ag's filled d levels too high, so such a compound's gap is typically 0.6 to 1.1 eV too narrow, and can close."], "caution": "Some of these results are doubtful; see the notes after them.", "structure": {"cell": {"a": 5.754, "c": 10.812}, "sites": [["Ag", "2a", 0, 0, 0], ["Ag", "2c", 0, 0.5, 0.25], ["Mg", "2b", 0, 0, 0.5], ["Ge", "2d", 0, 0.5, 0.75], ["S", "8g", 0.217, 0.2689, 0.6314]], "relaxed_in": "r²SCAN", "starting_structure": "a calculated one, made by putting other elements into a structure from the Materials Project or the Crystallography Open Database and relaxing it with the learned potential PET-OMat"}, "values": {"host_band_gap_eV": 2.43, "stable_charges": null, "transition_levels": [{"charges": "+1/0", "above_valence_band_eV": null, "below_conduction_band_eV": null}, {"charges": "0/-1", "above_valence_band_eV": null, "below_conduction_band_eV": null}], "formation_energy_with_fermi_level_at_valence_band_top_eV": {"+1": -0.91, "0": null, "-1": 3.51, "-2": 6.36, "-3": 9.08}, "formation_energy_with_fermi_level_in_mid_gap_eV": null, "growth_for_these_energies": {"favours_the_defect": "most", "chemical_potentials_from_elements_at_0_K_eV": {"Al": -2.6, "Mg": -2.93}, "in_equilibrium_with": ["elemental Ag", "solid Ag₁₀Ge₃S₁₁ (structure by analogy)", "solid Ag₈GeS₆ from the Materials Project", "solid Mg₂GeS₄ from the Materials Project", "solid AgAlS₂ from the Materials Project"]}, "unpaired_electrons": {"+1": 0, "0": 1, "-1": 0}}, "ground_state": {"method": "r²SCAN", "program": "our DFT code", "energy_above_hull_meV_per_atom": 3, "magnetic_order": "none"}, "notes_on_the_results": {"notes": ["Aligned by the mean electrostatic potential, HSE06's valence-band top lies 0.50 eV below r²SCAN's, and its conduction-band bottom 0.19 eV above r²SCAN's, whose gap is 1.73 eV with the supercell's settings. Unless it is said below, a deep level stays put while those edges move, so its depth changes by that edge's shift.", "The charges' crossing (+1/−1) lies 2.21 eV above the valence-band top.", "At a charge of +1, it has 4 S at 2.29 Å, where Mg had 4 S at 2.44 Å. At a charge of −1, it has 4 S at 2.14 to 2.34 Å, where Mg had 4 S at 2.44 Å, and lies 0.4 Å off the site, and one S atom has moved 0.7 Å towards the defect's site. At a charge of 0 the defect has the localised electron. 28% of its orbital is on one Ge, with 49% in all on four S nearby. The Ge's 4 bonds to S, of 2.22 to 2.31 Å, lengthen by between 0.10 and 0.22 Å.", "At a charge of −3 it or the atoms near it can rearrange, but the best such structure that was found misses being stable by 0.72 eV where it comes nearest: it has 4 S at 2.15 to 2.38 Å, where Mg had 4 S at 2.44 Å, and lies 0.5 Å off the site, and 2 S atoms have moved 0.8 to 1.0 Å off their sites.", "These energies put the crystal 3 meV per atom above its competing phases of other formulas, which is within the functional's error, so it is taken as level with them, which narrows the chemical potentials' range or fixes them.", "The following capture's numbers are only for information, and aren't settled, since the energy of one of its two charges isn't. At a charge of 0 the defect can capture a hole from the valence-band top, which frees 2.01 eV. The atoms then move, by 3.3 amu^½ Å in mass-weighted distance, and give 0.64 eV to phonons, so the emission peaks at 1.37 eV. Of that relaxation, 0.09 eV is the correction for the cell's size, mostly for the ions' polarisation beyond it. The motion and its forces are only those within the cell. By the forces that set off that motion, the phonons' mean energy is 33 meV, and so the Huang–Rhys factor is 19. That makes the band 0.34 eV wide at half its height in the cold, and 0.46 eV at 300 K. The two states' parabolas cross 0.73 eV up, which is the classical barrier to capture without light. Any error in HSE06's gap passes into these energies.", "At a charge of 0 the electron is loosely trapped. In our tests such ones came out up to 1.1 eV deeper than in HSE06, so that charge's energy and levels aren't settled. That charge may be the lowest in mid-gap, so the energy there isn't settled.", "These numbers aren't settled, and are only for information. The charges that came out stable are +1, 0 and −1. With the Fermi level at the valence-band top, the formation energy came out at 1.10 eV at a charge of 0. A localised carrier's energy is from an orbital of the distorted cell without it, and moves with its band edge from r²SCAN to HSE06. Counted from the valence-band top, the runs put the level (+1/0) at 2.01 eV and the level (0/−1) at 2.41 eV. In mid-gap the formation energy came out at 0.31 eV.", "With the Fermi level less than 0.91 eV above the valence-band top its energy is below zero, so it would form until it had pushed the Fermi level back.", "Only the nearest neighbours are listed, so longer bonds may be left out. HSE06 often makes so wide a gap too narrow, by a few tenths of an eV or, in the widest, by over 2 eV, so levels may lie further from one edge or both than is given, and one just inside the true gap may be missed. The edges' error also passes into the formation energies of charged states, and of those with a shallow or localised carrier."]}, "run_times": {"this_property": ["Our DFT code, r²SCAN single point (8 atoms, 4×4×4 k-mesh): 7 s on 4 vCPUs (AMD EPYC).", "Our DFT code, HSE06 single point with band energies (8 atoms, 4×4×4 k-mesh, bands at 1 k-point): 36 s on 16 vCPUs (AMD EPYC).", "Our DFT code, r²SCAN single point with band energies (8 atoms, 5×5×5 k-mesh, bands at 4 k-points): 7 s on 4 vCPUs (AMD EPYC).", "Our DFT code, r²SCAN DFPT Γ-point phonons, permittivity and Born charges with their ground state (8 atoms, 75 k-points, further k-points of its own for the field's response): 33 s on 16 vCPUs (AMD EPYC).", "pydefect, finite-size charge corrections, 28 runs: 2 to 4 s each on 4 vCPUs (Intel Xeon), summing to 61 s.", "Its runs, timed or not, include those on the perfect crystal, and any on an element, but not those behind its hull of competing phases."]}}